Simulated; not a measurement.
{"formula": "Ba3Ge2N2", "space_group": "P2_1/m", "property": "Seebeck coefficient against doping and temperature", "of": {"carriers": "holes"}, "method": {"name": "Boltzmann equation at a constant relaxation time, on HSE06's bands with spin–orbit coupling, as our own script fitted them to its levels and r²SCAN's", "program": "The DFT code and BoltzTraP2 26.3.1", "known_error": "In our tests on five undoped semimetals at 300 K, it had the wrong sign in two, and missed the measured coefficients by 8 to 79 μV/K, while it gave another, Fe₂VAl, a false gap of about 1 eV. In later tests with the DFT code on ScAs and WSi₂, whose bands overlap by over 1 eV, it had the right signs, and missed their small coefficients by up to 7 μV/K. Our only test on a doped crystal whose bands overlap by over 0.1 eV in r²SCAN was Cu₃SbSe₄, which is really a semiconductor, and there it missed measured coefficients by up to 370 μV/K. Our checks add no k-points between the lines that a note describes, so a value can occasionally be off by several times what they show, above all where many bands cross near an edge, as in a supercell."}, "notes": ["Each mass is that of one parabolic band with as many holes and the same conductivity or Seebeck coefficient. Those are of the holes alone, and count the undoped crystal's own among them. The Seebeck mass is null where no such band was found.", "While one sign of carrier conducts, the coefficient depends on how the relaxation time changes with energy, and not on its length. The second set of values has scattering in proportion to the density of states, which in doped crystals missed measurements by more, nearly always falling short, and sometimes had the wrong sign. Among undoped semimetals it had the measured sign in CoSi, NbP, NbAs, TaAs and ScAs, but on r²SCAN's bands not in Fe₂VAl.", "Doping only moves the Fermi level in the static crystal's bands, which is crude at 10²¹ per cm³. Phonon drag and polarons are left out, and whether the crystal can be so doped or so heated isn't calculated."], "caution": "Some of these results are doubtful; see the notes after them.", "values": {"net_doping_per_cm3": [1e+18, 1e+19, 1e+20, 1e+21], "seebeck_coefficient_microvolt_per_K": {"300 K": [-5, -5, -5, -7], "600 K": [-10, -10, -11, -16], "900 K": [-16, -16, -17, -25]}, "seebeck_coefficient_with_scattering_by_density_of_states_microvolt_per_K": {"300 K": [-10, -10, -11, -15], "600 K": [-20, -20, -21, -31], "900 K": [-30, -30, -31, -45]}, "seebeck_coefficient_by_axis_microvolt_per_K": {"best conducting": {"300 K": [-5, -5, -6, -7], "600 K": [-11, -11, -11, -17], "900 K": [-16, -16, -17, -26]}, "second": {"300 K": [1, 1, 1, -2], "600 K": [0, 0, 0, -6], "900 K": [-4, -4, -4, -11]}, "third": {"300 K": [null, null, null, null], "600 K": [null, null, null, null], "900 K": [null, null, null, null]}}, "conductivity_over_relaxation_time_1e18_per_ohm_m_s": {"300 K": [94, 94, 93, 83], "600 K": [94, 93, 93, 83], "900 K": [93, 93, 92, 82]}, "conductivity_over_relaxation_time_by_axis_1e18_per_ohm_m_s": {"best conducting": {"300 K": [270, 270, 270, 240], "600 K": [270, 270, 270, 240], "900 K": [270, 270, 260, 230]}, "second": {"300 K": [9.4, 9.4, 9.4, 9.4], "600 K": [9.4, 9.4, 9.4, 9.3], "900 K": [9.4, 9.4, 9.4, 9.1]}, "third": {"300 K": [null, null, null, null], "600 K": [null, null, null, null], "900 K": [null, null, null, null]}}, "undoped_seebeck_coefficient_microvolt_per_K": {"300 K": -5, "600 K": -10, "900 K": -16}, "undoped_seebeck_coefficient_with_scattering_by_density_of_states_microvolt_per_K": {"300 K": -10, "600 K": -20, "900 K": -30}, "undoped_seebeck_coefficient_by_axis_microvolt_per_K": {"best conducting": {"300 K": -5, "600 K": -11, "900 K": -16}, "second": {"300 K": 1, "600 K": 0, "900 K": -4}, "third": {"300 K": null, "600 K": null, "900 K": null}}, "undoped_conductivity_over_relaxation_time_1e18_per_ohm_m_s": {"300 K": 94, "600 K": 94, "900 K": 93}, "undoped_conductivity_over_relaxation_time_by_axis_1e18_per_ohm_m_s": {"best conducting": {"300 K": 270, "600 K": 270, "900 K": 270}, "second": {"300 K": 9.4, "600 K": 9.4, "900 K": 9.4}, "third": {"300 K": null, "600 K": null, "900 K": null}}, "undoped_carriers_of_each_sign_per_cm3": {"300 K": 3.3e+21, "600 K": 3.3e+21, "900 K": 3.3e+21}, "fermi_level_below_the_valence_band_top_eV": {"300 K": [1.05, 1.05, 1.07, 1.2], "600 K": [1.05, 1.05, 1.06, 1.2], "900 K": [1.04, 1.05, 1.06, 1.19]}, "conductivity_mass_in_electron_masses": {"300 K": [3.0, 3.0, 3.0, 3.8], "600 K": [3.0, 3.0, 3.1, 3.8], "900 K": [3.0, 3.0, 3.1, 3.8]}, "seebeck_mass_in_electron_masses": {"300 K": [null, null, null, null], "600 K": [null, null, null, null], "900 K": [null, null, null, null]}, "overlap_of_these_bands_eV": 1.54}, "structure": {"cell": {"a": 9.627, "b": 4.016, "c": 10.111, "beta": 113.66}, "sites": [["Ba", "2e", 0.0284, 0.25, 0.1738], ["Ba", "2e", 0.6158, 0.25, 0.8572], ["Ba", "2e", 0.8129, 0.25, 0.4415], ["Ge", "2e", 0.2469, 0.25, 0.8467], ["Ge", "2e", 0.4222, 0.25, 0.4452], ["N", "2e", 0.0702, 0.25, 0.6756], ["N", "2e", 0.181, 0.25, -0.0017]], "relaxed_in": "r²SCAN+rVV10", "starting_structure": "a measured one from the Crystallography Open Database"}, "ground_state": {"method": "r²SCAN+rVV10", "program": "dft", "energy_above_hull_meV_per_atom": 0, "magnetic_order": "none"}, "notes_on_the_results": {"notes": ["The bands are r²SCAN's, corrected by a fit to HSE06's own levels at 36 k-points. Near the edges the fit misses a point that is left out of it by about 4 meV, on average.", "The bands have an overlap of 1.54 eV, against an overlap of 1.32 eV in r²SCAN with spin–orbit coupling. A narrow gap or an overlap can change much with the method, and these results with it. HSE06 was made self-consistent on a thin k-mesh, which can widen a narrow gap by about 0.05 eV.", "Within 0.3 eV of their top, the valence bands have maxima at the zone-boundary point k = (0.5, 0, 0) (one valley). Here k is in the reciprocal axes of the conventional cell. Valleys with a barrier of under 15 meV between them count as one. Where two bands cross, the interpolation can make the crossing look like a valley.", "The sums count the calculated bands' states within 1.2 eV of the band edges, with BoltzTraP2's limit on the Fermi function's argument (fd._FD_XMAX) set to 60. For the second set, our script finds the mean squared velocity at each energy in bins of 0.005 meV, on up to eight randomly shifted k-meshes.", "BoltzTraP2 interpolated the bands from 1,441 k-points that symmetry leaves distinct, and misses further points in and around the overlap by about 2 meV. The crystal's lattice planes lie up to 9.3 Å apart, so each k-point near a band edge was put on a line of 12 across the zone, at right angles to those planes. As a check, the sums were repeated with lines of half as many, and with a Fourier series that is smoother from one line to the next, and on a coarser mesh of the interpolated bands, each time with other random shifts. That changes the given tables of Seebeck coefficients and conductivities by 3% or less, with a coefficient's size taken as at least 86 μV/K and at most 500. The values along an axis are null wherever it conducts under 2% as well as the best, since the fit's errors of a few meV can exceed the bands' own dispersion along it.", "If the real crystal has a gap, even HSE06 may leave it too narrow or closed, since the structure was relaxed without one, which can move the bonds that set it.", "The undoped crystal's own electrons and holes change the coefficient by 10 μV/K or more up to 10²¹ per cm³ at 300 K, up to 10²¹ at 600 K and up to 10²¹ at 900 K, and the second set's often at heavier doping and lower temperature too. Those values, of which some even have their sign reversed, hang on the overlap, and on giving electrons and holes the same relaxation time.", "The undoped values hang on the overlap, and the coefficient above all on the assumption that electrons and holes have the same relaxation time.", "The values without an axis are for grains of all orientations side by side. In so low a symmetry the axes are the conductivity's principal ones, which are found anew at each doping and temperature. It can conduct under 5% as well along the second and along the third as it does at best, so the coefficient there is of little use, and a few carriers of the other sign can set it.", "No doping that was calculated gives the coefficient the carriers' own sign, so they have no power factor."]}, "run_times": {"this_property": ["r²SCAN single point (14 atoms, 32 k-points): 11 s on 4 vCPUs (AMD EPYC).", "r²SCAN single point (14 atoms, 240 k-points): 18 s on 16 vCPUs (AMD EPYC).", "r²SCAN single point with band energies (14 atoms, 120 k-points, bands at 201 k-points): 28 s on 16 vCPUs (AMD EPYC).", "r²SCAN+SOC single point with band energies, 19 runs (14 atoms, 144 k-points): from 32 s (bands at 6 k-points) to 2.8 min (bands at 97 k-points) on 16 vCPUs, summing to 32 min.", "Gaussian-process model of a hybrid's correction to the bands, 3 runs: 1 to 2 s each on 4 vCPUs (AMD EPYC), summing to 5 s.", "HSE06+SOC single point with band energies, 2 runs (14 atoms, 12 k-points, light settings): 18 min (bands at 12 k-points) and 25 min (bands at 18 k-points) on 16 vCPUs (AMD EPYC).", "BoltzTraP2, band interpolation and Boltzmann transport, 4 runs (14 atoms, 14 bands): from 31 s to 75 s (both of those: 1,441 irreducible k-points) on 4 vCPUs (Intel Xeon), summing to 3.9 min.", "BoltzTraP2, band interpolation and search for valleys (14 atoms, 14 bands, 571 irreducible k-points): 16 s on 4 vCPUs (Intel Xeon).", "Together these used 20 vCPU-hours."]}}